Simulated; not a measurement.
{"formula": "WMoNiRu", "space_group": "Pmmm", "property": "orbital make-up of the electronic states", "method": {"name": "r²SCAN, with Löwdin's projections of the states", "program": "our DFT code", "known_error": "In our tests on 61 crystals, our DFT code and VASP agreed within 0.05 eV on a centre and 1 point on a share nine times in ten, but another choice of orbitals often changes a share by 10 to 60% of itself, and typically moves a centre by 0.1 eV, or by 0.3 for an early metal's d and 0.7 for a metal's p."}, "notes": ["Our DFT code projects the states on free atoms' orbitals, made orthogonal by Löwdin's method, and our own script averages over energy, so counts and shares are approximate.", "A shell's centre is the mean energy of the middle 80% of its filled states, over all its element's atoms, and its marks are the means around their 10% and 90% points. Its count includes its share of the bonds, so a formally empty shell has one too.", "Energies are from the Fermi level, and states are counted down to −12 eV, or −17 for W 5d and Mo 4d. A shell may have gaps between its marks, so its centre is a mean and needn't be a level. Weight in a distant band can pull a mark far out, and the centre too.", "Densities of states are of both spins, and are converged to about 5%, except beside narrow peaks and in dips. Those at the Fermi level are averaged over about 0.1 eV, so beside a steep edge they take in its tail.", "The rest of the states lies in shells that aren't named, such as most elements' outer s, or in no orbital, as between the atoms. Most metals' empty p shells aren't projected on, so their neighbours' counts and shares take in part of that weight.", "These states are calculated without spin–orbit coupling, which would split W 5d."], "structure": {"cell": {"a": 3.801, "b": 3.802, "c": 3.818}, "sites": [["W", "1a", 0, 0, 0], ["Mo", "1f", 0.5, 0.5, 0], ["Ni", "1g", 0, 0.5, 0.5], ["Ru", "1d", 0.5, 0, 0.5]], "relaxed_in": "r²SCAN", "starting_structure": "a calculated one from the Alexandria database"}, "values": {"filled_shells": {"W 5d": {"electrons_per_atom": 4.9, "centre_eV": -3.07, "lower_mark_eV": -5.3, "upper_mark_eV": -0.8}, "Mo 4d": {"electrons_per_atom": 5.3, "centre_eV": -2.99, "lower_mark_eV": -5.3, "upper_mark_eV": -0.7}, "Ni 3d": {"electrons_per_atom": 8.7, "centre_eV": -2.23, "lower_mark_eV": -4.1, "upper_mark_eV": -1.0}, "Ru 4d": {"electrons_per_atom": 7.3, "centre_eV": -3.08, "lower_mark_eV": -5.2, "upper_mark_eV": -0.9}}, "states_at_the_fermi_level_per_eV_per_atom": 0.61, "mean_states_per_eV_per_atom_in_ranges_from_the_fermi_level": {"−1.5 to 0 eV": 1.05, "−0.3 to 0 eV": 0.58, "0 to 0.3 eV": 0.55, "0 to 1.5 eV": 0.76}, "shares_at_the_fermi_level_percent": {"Mo 4d": 27, "Ru 4d": 24, "W 5d": 21, "Ni 3d": 18, "the rest": 11}, "states_at_the_fermi_level_per_eV_per_atom_of_its_element": {"W 5d": 0.51, "Mo 4d": 0.67, "Ni 3d": 0.44, "Ru 4d": 0.58}}, "ground_state": {"method": "r²SCAN", "program": "our DFT code", "energy_above_hull_meV_per_atom": 56, "magnetic_order": "none"}, "notes_on_the_results": {"notes": ["Within 1.5 eV of the Fermi level the density of states, per eV and atom and averaged over about 0.1 eV, is highest (1.62) at the lower end of that range. Within 1.5 eV of the Fermi level it is lowest (0.51) at +0.30 eV."]}, "run_times": {"this_property": ["Our DFT code, r²SCAN single point with density of states (4 atoms, 9×9×9 k-mesh, 17×17×17 k-mesh for the density of states): 64 s on 4 vCPUs (Intel Xeon)."]}}